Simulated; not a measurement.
{"formula": "Y4SbAsTe2", "space_group": "P2/m", "property": "plasma frequency and Fermi velocity", "method": {"name": "r²SCAN+rVV10", "program": "The DFT code and BoltzTraP2 26.3.1", "known_error": "In our tests on 28 metals, its plasma frequencies missed the measured ones by 13% in the median and were mostly too high, most of all in the magnets Fe and FeSn, at 1.7 and 2.6 times the measured."}, "notes": ["BoltzTraP2 interpolated the bands from 708 irreducible k-points. The sums over the Fermi surface are at 300 K, without spin–orbit coupling. The plasma frequency is Drude's, unscreened. All electrons are taken to have one mean free path λ, which isn't calculated. Correlations that make electrons heavier are left out."], "structure": {"cell": {"a": 7.42, "b": 4.272, "c": 7.483, "beta": 109.11}, "sites": [["Y", "2m", 0.2702, 0, 0.7765], ["Y", "2n", 0.2551, 0.5, 0.231], ["Sb", "1a", 0, 0, 0], ["As", "1e", 0.5, 0.5, 0], ["Te", "1f", 0, 0.5, 0.5], ["Te", "1g", 0.5, 0, 0.5]], "relaxed_in": "r²SCAN+rVV10", "starting_structure": "a calculated one from the Alexandria database"}, "values": {"plasma_frequency_eV": 3.74, "rms_fermi_velocity_1e5_m_per_s": 6.12, "resistivity_times_mean_free_path_1e-16_ohm_m2": 22.8, "lowest_plasma_frequency_eV": 3.37, "highest_plasma_frequency_eV": 3.92, "resistivity_times_mean_free_path_along_best_axis_1e-16_ohm_m2": 20.9, "resistivity_times_mean_free_path_along_worst_axis_1e-16_ohm_m2": 27.7}, "ground_state": {"method": "r²SCAN+rVV10", "program": "dft", "energy_above_hull_meV_per_atom": 18, "magnetic_order": "none"}, "notes_on_the_results": {"notes": ["The plasma frequency is 3.92 eV along b, 3.90 at 4° from a and 3.37 at 4° from the normal to the ab plane, with a root mean square of 3.74. On their own k-mesh, these sums have 0.40 states per eV and atom at the Fermi level.", "The resistivity times λ is 20.9 × 10⁻¹⁶ Ω m² along b, 21.0 at 3° from a and 27.7 at 3° from the normal to the ab plane, with a harmonic mean of 22.8."]}, "run_times": {"this_property": ["r²SCAN+rVV10 single point with band energies, 5 runs (8 atoms, 224 k-points): from 7 s (bands at 100 k-points) to 26 s (bands at 320 k-points) on 16 vCPUs, summing to 87 s.", "BoltzTraP2, band interpolation and Boltzmann transport, 3 runs (8 atoms, 4 bands): from 4 s (708 irreducible k-points) to 6 s (275 irreducible k-points) on 4 vCPUs (Intel Xeon), summing to 16 s.", "Together these used 24 vCPU-minutes."]}}